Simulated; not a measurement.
{"formula": "Ag8Ga6Sn", "space_group": "R-3", "property": "Bader charges", "method": {"name": "r²SCAN, with Bader's analysis of the density", "program": "our DFT code", "known_error": "In our tests on over 100 crystals, our DFT code's and VASP's mean charges of an element differed by 0.01 e in the median, and by about 0.3 e at most, in perchlorates, where our DFT code's match a calculation with all the electrons."}, "notes": ["Sites are numbered by element in the order of the structure's list, and are given only where an element's atoms differ by 0.05 e or more.", "A Bader charge is not an oxidation state: in a salt it's usually smaller, and in an alloy it also counts how the atoms share the space.", "Our own script averages the atoms' charges, and gives any maximum of the density on a bond between two like atoms of a non-metal or metalloid to those atoms.", "Electrons between the atoms, as in an electride, count as an atom's unless the density has a maximum there.", "The values leave out spin–orbit coupling.", "The remaining notes are on the crystal's structure and ground state.", "r²SCAN puts grey tin, the reference for Sn, about 0.1 eV per atom too far below white tin, the metal (against the real difference in Mehl et al., arXiv:2010.07168). So a metal's formation energy can be about 0.1 eV too high for each Sn atom, as our fit to measured intermetallics also finds, with a wide scatter. That changes its energy above the hull only where elemental Sn is a competing phase."], "structure": {"cell": {"a": 8.182, "c": 14.534}, "sites": [["Ag", "6c", 0, 0, 0.2062], ["Ag", "18f", 0.0117, 0.3244, 0.1291], ["Ga", "18f", -0.0007, 0.1964, 0.6326], ["Sn", "3a", 0, 0, 0]], "relaxed_in": "r²SCAN", "starting_structure": "a calculated one from the Alexandria database"}, "values": {"mean_charges_e": {"Ag": -0.18, "Ga": 0.19, "Sn": 0.34}, "charges_of_unlike_sites_e": {"Ag1": -0.12, "Ag2": -0.21}, "mean_basin_volumes_Å3": {"Ag": 19.1, "Ga": 17.1, "Sn": 25.3}}, "ground_state": {"method": "r²SCAN", "program": "our DFT code", "energy_above_hull_meV_per_atom": 104, "magnetic_order": "none"}, "run_times": {"this_property": ["Our DFT code, r²SCAN single point with Bader charges (15 atoms, 400 k-points): 11 s on 16 vCPUs (AMD EPYC)."]}}